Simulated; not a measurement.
{"formula": "Rh4IrCu", "space_group": "C2/m", "property": "Mössbauer parameters", "of": {"nucleus": "193Ir"}, "method": {"name": "r²SCAN", "program": "our DFT code", "known_error": "In our tests its isomer shifts missed 7 measured ones by 0.12 mm/s on average, of a range of 2.5, but none was in an alloy."}, "notes": ["The parameters are for atoms at rest. They are calculated with harder PAW data than usual. Velocities are for the γ ray of 73 keV. The splitting has the sign of eQVzz, for the ground level's tabulated quadrupole moment Q of +751 mb (Stone, IAEA, INDC(NDS)-0833, 2021).", "The hyperfine field rests on the calculated magnetic order, leaves out its orbital and dipolar parts, which can be as large, and isn't given as a value. It has hardly been tested at this nucleus, and may be several times off.", "The isomer shift is against Ir metal, from the density at the nucleus by a straight line that is fitted to the measured shifts of 7 sites. So few sites make the known error itself unsure, and five of them are complex ions, which we calculated in salts of our own choice. We have compared this nucleus's splitting with measurement in only one oxide, where they agreed.", "Spin–orbit coupling is left out, which can move the gradients at and beside Ir. In our tests it moved some heavy elements' by next to nothing, and Bi's in Bi₂Se₃ by over half.", "The gradients are those of the magnetic state, whose order, uneven filling of the orbitals or slight distortion can give a site a gradient or an asymmetry that the structure's symmetry forbids.", "In our repeats, our DFT code's and VASP's largest splittings of this nucleus differed by over a quarter in 8 of 34 crystals."], "caution": "The crystal's structure or ground state is in some doubt; see the notes after the results.", "values": {"sites": {"Ir": {"isomer_shift_mm_per_s": 0.74, "contact_hyperfine_field_T": null}}}, "structure": {"cell": {"a": 8.861, "b": 2.687, "c": 7.533, "beta": 115.17}, "sites": [["Rh", "4i", 0.3321, 0, 0.6635], ["Rh", "4i", 0.3354, 0, 0.1684], ["Ir", "2a", 0, 0, 0], ["Cu", "2c", 0, 0, 0.5]], "relaxed_in": "r²SCAN", "starting_structure": "a calculated one from the Alexandria database"}, "ground_state": {"method": "r²SCAN", "program": "our DFT code", "energy_above_hull_meV_per_atom": 47, "magnetic_order": "ferromagnetic", "kind_of_order_is_decided_in_this_method": false}, "notes_on_the_results": {"notes": ["At Ir, a coarser mesh of k-points changes the quadrupole splitting by 0.03 mm/s.", "At Ir the calculation gives a contact hyperfine field of −3.0 T, counted as positive along the crystal's net spin moment.", "By Löwdin's projections, Ir's d orbitals hold 7.83 electrons, and dxy + dx²−y² − (dxz + dyz)/2 − dz² is −0.03, with z along the axis of Vzz. These counts move charge from anions to cations, so they compare only between sites with like neighbours, and to about 0.03 electron. A positive imbalance makes Vzz more positive, but uneven p orbitals, which aren't counted, often outweigh it.", "The remaining notes are on the crystal's structure and ground state.", "The magnetic order is undecided, since the lowest states are too close to rank with confidence. DFT often gives a metal weak moments that the real one lacks, so this one's may not be real."]}, "run_times": {"this_property": ["Our DFT code, r²SCAN single point with electric field gradients, 2 runs (6 atoms, spin-polarised, 800 eV cutoff): 5.7 min (2,304 k-points) and 8.0 min (4,500 k-points) on 16 vCPUs (AMD EPYC).", "Our DFT code, r²SCAN single point (6 atoms, 972 k-points, spin-polarised): 83 s on 16 vCPUs (AMD EPYC).", "Together these used 4.0 vCPU-hours."]}}